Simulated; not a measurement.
{"formula": "La3Ni4Si4", "space_group": "Immm", "property": "relaxed structure and formation energy", "method": {"name": "r²SCAN", "program": "dft", "known_error": "On alloys and other crystals with few anions or none in our tests, it missed measured formation enthalpies by 0.05 eV per atom and volumes by 1.5% on average."}, "notes": ["A learned potential took the relaxation's first steps, and DFT finished it. No distortion of lower symmetry was looked for, except any that an order of spins or orbitals brings, so the crystal may be unstable against one.", "The hull is built from a list of measured and predicted phases of these elements, in the same method. Most of those were relaxed by a learned potential and then loosely by DFT, which in a few left the potential's cell as it was.", "In our tests the cohesive energies of 22 transition metals missed by 0.4 eV per atom on average, and a compound carries its elements' errors in proportion.", "The states at the Fermi level are averaged over about 0.1 eV.", "A label such as La1 counts that element's sites, in the structure's order.", "The formation energy is relative to double hcp La, ferromagnetic fcc Ni and diamond Si.", "Our list of phases has no other structure of this formula, so none was compared."], "structure": {"cell": {"a": 4.103, "b": 4.214, "c": 23.509}, "sites": [["La", "2a", 0, 0, 0], ["La", "4j", 0.5, 0, 0.1501], ["Ni", "4i", 0, 0, 0.2482], ["Ni", "4j", 0.5, 0, 0.3995], ["Si", "4i", 0, 0, 0.4477], ["Si", "4j", 0.5, 0, 0.2982]], "relaxed_in": "r²SCAN", "before_relaxation": {"source": "a calculated one from the Materials Project", "space_group": "Immm", "cell": {"a": 4.119, "b": 4.172, "c": 23.593}, "sites": [["La", "2a", 0, 0, 0], ["La", "4j", 0.5, 0, 0.15], ["Ni", "4i", 0, 0, 0.2485], ["Ni", "4j", 0.5, 0, 0.4004], ["Si", "4i", 0, 0, 0.4482], ["Si", "4j", 0.5, 0, 0.2991]]}}, "values": {"formation_energy_eV_per_atom": -0.757, "energy_above_hull_meV_per_atom": 11, "cohesive_energy_eV_per_atom": 5.22, "band_gap_eV": 0.0, "states_at_fermi_level_per_eV_per_atom": 0.79, "unenhanced_sommerfeld_coefficient_mJ_per_K2_per_mol_of_atoms": 1.85, "density_g_per_cm3": 6.24, "volume_Å3_per_atom": 18.48, "magnetic_order": "none", "dimensions_of_bonding": 3, "is_polar": false, "nearest_neighbours_Å": {"Ni–Si": 2.34, "La–Ni": 3.09}, "neighbours": {"La1": "4 Ni at 3.17 Å and 8 Si at 3.19 Å", "La2": "8 Ni (2 at 3.09, 4 at 3.16 and 2 at 3.19 Å) and 6 Si (2 at 3.12 and 4 at 3.18 Å) [1 more Si at 3.48 Å]", "Ni1": "4 Si (2 at 2.36 and 2 at 2.37 Å), 4 Ni at 2.94 Å and 4 La (2 at 3.09 and 2 at 3.19 Å)", "Ni2": "3 Si (2 at 2.34 and 1 at 2.38 Å) and 6 La (4 at 3.16 and 2 at 3.17 Å)", "Si1": "2 Ni at 2.34 Å, 1 Si at 2.46 Å and 6 La (2 at 3.12 and 4 at 3.19 Å)", "Si2": "5 Ni (2 at 2.36, 2 at 2.37 and 1 at 2.38 Å) and 4 La at 3.18 Å [1 more La at 3.48 Å]"}, "lowest_mixture_of_other_formulas": [{"formula": "LaNiSi", "space_group": "P2_13", "share_of_atoms": 0.545, "formation_energy_eV_per_atom": -0.76, "structure_is_from": "Alexandria"}, {"formula": "LaNi2Si2", "space_group": "I4/mmm", "share_of_atoms": 0.455, "formation_energy_eV_per_atom": -0.778, "structure_is_from": "the Materials Project"}], "energy_above_that_mixture_meV_per_atom": 11}, "measured": ["The measured superconducting critical temperature is 1 K (quoted by Kasahara et al., arXiv:0708.0129, 2007)."], "notes_on_the_results": {"notes": ["The relaxed crystal is itself among the listed phases, one from the Materials Project, and the Materials Project or the COD lists a sample in its space group.", "No lower state came from starting with parallel or opposed spins."]}, "run_times": {"relaxation_and_ground_state": ["r²SCAN single point, 10 runs (11 atoms): from 7 s (144 k-points, light settings) to 98 s (144 k-points, spin-polarised, light settings) on 4 vCPUs (AMD EPYC), summing to 6.1 min.", "r²SCAN single point, 2 runs (22 atoms, spin-polarised, light settings): 21 s (100 k-points) and 23 s (72 k-points) on 16 vCPUs (AMD EPYC).", "r²SCAN relaxation (11 atoms, 200 k-points, 6 steps): 24 s on 16 vCPUs (AMD EPYC).", "r²SCAN single point with band energies (11 atoms, 240 k-points, bands at 186 k-points): 15 s on 16 vCPUs (AMD EPYC).", "Together these used 47 vCPU-minutes."]}}